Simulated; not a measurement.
{"formula": "Ca8Al", "space_group": "I4/mmm", "property": "relaxed structure and formation energy", "method": {"name": "r²SCAN", "program": "dft", "known_error": "On alloys and other crystals with few anions or none in our tests, it missed measured formation enthalpies by 0.05 eV per atom and volumes by 1.5% on average. Its competing phases and elements may have used any of our builds. Put on one zero, their energies agreed within 0.13 meV per atom in nine of ten, but about one magnetic run in fifty ended in another state."}, "notes": ["A learned potential took the relaxation's first steps, and DFT finished it. No distortion of lower symmetry was looked for, except any that an order of spins or orbitals brings, so the crystal may be unstable against one.", "The hull is built from a list of measured and predicted phases of these elements, in the same method. Most of those were relaxed by a learned potential and then loosely by DFT, which in a few left the potential's cell as it was.", "The states at the Fermi level are averaged over about 0.1 eV.", "A label such as Ca1 counts that element's sites, in the structure's order.", "The formation energy is relative to fcc Ca and fcc Al.", "Our list of phases has no other structure of this formula, so none was compared."], "values": {"formation_energy_eV_per_atom": -0.007, "energy_above_hull_meV_per_atom": 68, "cohesive_energy_eV_per_atom": 2.26, "band_gap_eV": 0.0, "states_at_fermi_level_per_eV_per_atom": 0.7, "unenhanced_sommerfeld_coefficient_mJ_per_K2_per_mol_of_atoms": 1.65, "density_g_per_cm3": 1.71, "volume_Å3_per_atom": 37.59, "magnetic_order": "none", "dimensions_of_bonding": 3, "is_polar": false, "nearest_neighbours_Å": {"Ca–Ca": 3.48, "Ca–Al": 3.62}, "neighbours": {"Ca1": "10 Ca at 3.48 to 4.05 Å and 2 Al at 3.63 Å [cuboctahedron]", "Ca2": "1 Al at 3.62 Å and 11 Ca (4 at 3.70, 6 at 3.90 and 1 at 4.02 Å) [cuboctahedron]", "Al": "12 Ca (4 at 3.62 and 8 at 3.63 Å) [cuboctahedron]"}, "lowest_mixture_of_other_formulas": [{"formula": "Ca", "share_of_atoms": 0.593}, {"formula": "Ca8Al3", "space_group": "P-1", "share_of_atoms": 0.407, "formation_energy_eV_per_atom": -0.185, "structure_is_from": "the Materials Project"}], "energy_above_that_mixture_meV_per_atom": 68}, "structure": {"cell": {"a": 11.253, "c": 5.343}, "sites": [["Ca", "8h", 0.3455, 0.3455, 0], ["Ca", "8i", 0.3214, 0, 0], ["Al", "2a", 0, 0, 0]], "relaxed_in": "r²SCAN", "before_relaxation": {"source": "a calculated one from the Alexandria database", "space_group": "I4/mmm", "cell": {"a": 11.192, "c": 5.319}, "sites": [["Ca", "8h", 0.3449, 0.3449, 0], ["Ca", "8i", 0.3214, 0, 0], ["Al", "2a", 0, 0, 0]]}}, "notes_on_the_results": {"notes": ["No moments survive from a start with parallel spins. The first, coarse run had moments, which died in the relaxation."]}, "run_times": {"relaxation_and_ground_state": ["The learned potential PET-MAD, first guess at the structure, which DFT may not use (9 atoms): 14 s on 4 vCPUs (AMD EPYC).", "r²SCAN single point, 3 runs (9 atoms): from 8 s (160 k-points, light settings) to 22 s (160 k-points, spin-polarised, light settings) on 4 vCPUs, summing to 44 s.", "r²SCAN relaxation, 3 runs (9 atoms): from 10 s (320 k-points, 4 steps) to 29 s (160 k-points, spin-polarised, 7 steps) on 16 vCPUs, summing to 66 s.", "r²SCAN single point with band energies (9 atoms, 160 k-points, bands at 82 k-points): 10 s on 16 vCPUs (AMD EPYC).", "Together these used 24 vCPU-minutes."]}}